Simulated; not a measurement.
{"formula": "TiPt5Be4", "space_group": "P4/mmm", "property": "magnetic ground state among collinear orders", "method": {"name": "r²SCAN", "program": "dft", "known_error": "On metals with no moment on V to Ni or in an f shell in our tests, it told rightly whether a magnet has a net moment or is an antiferromagnet in 4 of 7, gave moments to 7 of 18 that have no magnetic order, and made weak magnets' moments several times too large. Its competing phases and elements may have used any of our builds. Put on one zero, their energies agreed within 0.13 meV per atom in nine of ten, but about one magnetic run in fifty ended in another state."}, "notes": ["The moments are spins alone, and a site's is that within a sphere whose radius is about 0.4 of its atom's shortest bond.", "The values with spin–orbit coupling rest on a further run, with no atom moved and the spins started along c. All the others leave it out.", "r²SCAN can give a metal moments that are too large, or that the real one lacks, and can choose the wrong order."], "caution": "Some of these results are doubtful; see the notes after them.", "values": {"magnetic_order": "antiferromagnetic", "kind_of_order_is_decided_in_this_method": true, "net_moment_μB_per_formula_unit": 0.0, "site_moments_μB": {"Ti": [0.61, -0.61]}, "with_spin_orbit": {"sizes_of_spin_moments_μB": {"Ti": 0.6}}, "without_it_on_the_same_k_points": {"sizes_of_spin_moments_μB": {"Ti": 0.61}}, "list_of_orders": [{"order": "the ground state's order (spins opposed in 1/4 of the Ti–Ti pairs at 2.81 Å and all at 15.37 Å)", "energy_meV_per_magnetic_atom": -1.3}, {"order": "spins opposed in none of the Ti–Ti pairs at 2.81 Å and half at 15.37 Å", "energy_meV_per_magnetic_atom": -0.6}, {"order": "spins opposed in none of the Ti–Ti pairs at 2.81 Å and all at 15.37 Å", "energy_meV_per_magnetic_atom": -0.6}, {"order": "parallel spins", "energy_meV_per_magnetic_atom": 0}]}, "structure": {"cell": {"a": 2.805, "c": 15.383}, "sites": [["Ti", "1a", 0, 0, 0], ["Pt", "1d", 0.5, 0.5, 0.5], ["Pt", "2h", 0.5, 0.5, 0.1273], ["Pt", "2h", 0.5, 0.5, 0.3149], ["Be", "2g", 0, 0, 0.2185], ["Be", "2g", 0, 0, 0.4065]], "relaxed_in": "r²SCAN", "starting_structure": "a calculated one from the Alexandria database"}, "ground_state": {"method": "r²SCAN", "program": "dft", "energy_above_hull_meV_per_atom": 0}, "notes_on_the_results": {"notes": ["By their coarse meshes of k-points, the list's energies can be several meV off.", "Spins are opposed in 1/4 of the Ti–Ti pairs at 2.80 Å and in half at 3.97 Å. The spins form (102) layers 2.6 Å apart, two up and two down.", "This is the lowest state found from 11 collinear starts. The list's distances and energies, per Ti, are from rougher runs with fewer k-points, on the structure relaxed from parallel spins. With the two compared states relaxed and with the full k-points, this state lies 5.4 meV per Ti below parallel spins. The list leaves out further states, from +7.6 up.", "In its magnetic order, a distortion shifts atoms by up to 0.02 Å, which is averaged out in the structure that is given."]}}